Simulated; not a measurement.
{"formula": "RbSnP2S7", "space_group": "C2", "property": "relaxed structure and formation energy", "method": {"name": "r²SCAN+rVV10", "program": "dft"}, "notes": ["A learned potential took the relaxation's first steps, and DFT finished it. No distortion of lower symmetry was looked for, except any that an order of spins or orbitals brings, so the crystal may be unstable against one.", "The values with spin–orbit coupling rest on a further run, with no atom moved and the spins started along c. All the others leave it out.", "The hull is built from a list of measured and predicted phases of these elements, in the same method. Most of those were relaxed by a learned potential and then loosely by DFT, which in a few left the potential's cell as it was.", "A label such as S1 counts that element's sites, in the structure's order.", "Our list of phases has no other structure of this formula, so none was compared.", "Its gap is called direct or indirect in the zone of the magnetic cell, which is twice as large as the crystal's primitive cell and folds its bands.", "r²SCAN+rVV10 can choose the wrong magnetic order, or give one to a crystal that really has none."], "caution": "Some of these results are doubtful; see the notes after them.", "structure": {"cell": {"a": 8.852, "b": 10.077, "c": 6.363, "beta": 98.4}, "sites": [["Rb", "2a", 0, 0, 0], ["Sn", "2b", 0, 0.6102, 0.5], ["P", "4c", 0.1931, 0.2663, 0.5943], ["S", "2b", 0, 0.139, 0.5], ["S", "4c", 0.1333, 0.4223, 0.7632], ["S", "4c", 0.1729, 0.6498, 0.1946], ["S", "4c", 0.2083, 0.7997, 0.6666]], "relaxed_in": "r²SCAN+rVV10", "before_relaxation": {"source": "a calculated one from the Alexandria database", "space_group": "C2", "cell": {"a": 9.01, "b": 10.328, "c": 6.992, "beta": 103.16}, "sites": [["Rb", "2a", 0, 0, 0], ["Sn", "2b", 0, 0.5008, 0.5], ["P", "4c", 0.2015, 0.1585, 0.5869], ["S", "2b", 0, 0.0386, 0.5], ["S", "4c", 0.1577, 0.3138, 0.7443], ["S", "4c", 0.16, 0.5396, 0.2194], ["S", "4c", 0.2142, 0.6899, 0.6542]]}}, "values": {"formation_energy_eV_per_atom": -0.551, "energy_above_hull_meV_per_atom": 45, "cohesive_energy_eV_per_atom": 3.54, "band_gap_eV": 0.09, "gap_is_direct": false, "least_direct_gap_eV": 0.29, "density_g_per_cm3": 2.9, "volume_Å3_per_atom": 25.52, "magnetic_order": "antiferromagnetic", "kind_of_order_is_decided_in_this_method": true, "net_moment_μB_per_formula_unit": 0.0, "formation_energy_with_spin_orbit_eV_per_atom": -0.549, "band_gap_with_spin_orbit_eV": 0.08, "dimensions_of_bonding": 3, "is_polar": true, "nearest_neighbours_Å": {"P–S": 2.01, "Sn–S": 2.67, "Rb–S": 3.46}, "neighbours": {"Rb": "10 S at 3.46 to 3.97 Å [2 more S at 4.32 Å]", "Sn": "6 S (2 at 2.67, 2 at 2.68 and 2 at 2.76 Å) [SnS₆ octahedron, angles 76 to 108°]", "P": "4 S at 2.01 to 2.15 Å", "S1": "2 P at 2.15 Å (107° apart) and 2 Rb at 3.48 Å", "S2 and S4": "1 P at 2.01 to 2.02 Å, 1 Sn at 2.68 to 2.76 Å (P–S–Sn 85 to 110°) and 1 Rb at 3.46 to 3.62 Å", "S3": "1 P at 2.03 Å, 1 Sn at 2.67 Å (P–S–Sn 87°) and 2 Rb at 3.64 and 3.97 Å"}, "shortest_distances_of_other_pairs_Å": {"Rb–P": 4.19}, "lowest_mixture_of_other_formulas": [{"formula": "Rb2P2S6", "space_group": "Immm", "share_of_atoms": 0.455, "formation_energy_eV_per_atom": -0.821, "structure_is_from": "the Materials Project"}, {"formula": "SnP2S6", "space_group": "R3", "share_of_atoms": 0.409, "formation_energy_eV_per_atom": -0.373, "structure_is_from": "the Materials Project"}, {"formula": "SnS2", "space_group": "P-3m1", "share_of_atoms": 0.136, "formation_energy_eV_per_atom": -0.521, "structure_is_from": "the Materials Project"}], "energy_above_that_mixture_meV_per_atom": 45}, "notes_on_the_results": {"notes": ["The crystal's relaxation moved far from the starting structure.", "Through its 6 S, Sn shares edges with 2 P, and corners with 2 P. Through its 4 S, P shares an edge with 1 Sn, and corners with 1 Sn and 1 P (P–S–P 107°). That count leaves out Rb.", "The formation energy is relative to bcc Rb, grey Sn, black P (measured enthalpies usually start from red P or else from white P, which lies higher) and orthorhombic S₈.", "Spin–orbit coupling changes the gap by at most a third, and on average narrows the direct gaps by under a third of the least one, so the bands are taken not to be inverted by it.", "In r²SCAN+rVV10, a gap as narrow as this crystal's is often half the real one, or less."], "on_the_method": {"known_error": "On compounds with a large volume per atom in our tests, it missed measured formation enthalpies by 0.06 eV per atom and volumes by 1.7% on average. Its competing phases and elements may have used any of our builds. Put on one zero, their energies agreed within 0.13 meV per atom in nine of ten, but about one magnetic run in fifty ended in another state."}}, "run_times": {"relaxation_and_ground_state": ["The learned potential PET-MAD, first guess at the structure, which DFT may not use (11 atoms): 10 s on 4 vCPUs (AMD EPYC).", "r²SCAN+rVV10 single point, 2 runs (11 atoms): 19 s (120 k-points, light settings) and 29 s (36 k-points, spin-polarised) on 4 vCPUs (Intel Xeon).", "r²SCAN+rVV10 single point, 14 runs (spin-polarised): from 7 s (11 atoms, 128 k-points, light settings) to 85 s (22 atoms, 192 k-points) on 16 vCPUs, summing to 6.6 min.", "r²SCAN+rVV10 relaxation, 3 runs (spin-polarised): from 25 s (11 atoms, 150 k-points, 2 steps) to 91 s (11 atoms, 147 k-points, 10 steps) on 16 vCPUs (Intel Xeon), summing to 2.7 min.", "r²SCAN+rVV10 single point with band energies, 3 runs (22 atoms, spin-polarised): from 25 s (24 k-points, bands at 12 k-points) to 2.2 min (192 k-points, bands at 70 k-points) on 16 vCPUs (Intel Xeon), summing to 4.3 min.", "r²SCAN+rVV10+SOC single point with band energies, 2 runs (22 atoms, 24 k-points): 46 s (bands at 12 k-points) and 74 s (with a search for the band edges over many further k-points) on 16 vCPUs (Intel Xeon).", "Together these used 4.2 vCPU-hours."]}}